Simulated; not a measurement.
{"formula": "Cs2S2O6", "space_group": "P6_3mc", "property": "refractive index and optical absorption", "method": {"name": "r²SCAN by independent particles, moved to HSE06's gap, without excitons, local fields, phonons or spin–orbit coupling", "program": "dft", "known_error": "In our tests on 54 crystals with direct gaps over 1.2 eV, it missed the refractive index measured below the gap by 3% on average, while Abbe numbers were about a quarter too high, and absorption near the edge was often only half the measured."}, "notes": ["The onsets share the error of HSE06's gap. In our tests on 19 crystals other than halides to which it gave over 6 eV, HSE06 missed the measured gap, mostly an edge of absorption, by 0.65 eV on average, and was usually too narrow.", "The remaining notes are on the crystal's structure and ground state.", "The gap in r²SCAN is typically 20 to 30% too narrow, by our tests."], "values": {"refractive_index_at_long_wavelengths": 1.6, "electronic_permittivity": 2.55, "refractive_index_at_589_nm": 1.61, "birefringence_at_long_wavelengths": 0.005, "birefringence_at_589_nm": 0.001, "abbe_number": 58, "onset_of_direct_absorption_at_1_per_μm_eV": 7.09, "onset_above_band_gap_eV": 0.14, "onset_of_direct_absorption_at_10_per_μm_eV": 7.21, "direct_absorption_at_589_nm_per_μm": 0, "efficiency_of_an_ideal_solar_cell_0.5_μm_thick_by_direct_absorption_percent": 0.0}, "measured": ["Measured: refractive index 1.523 (at 589 nm, in the basal plane).", "Measured: refractive index 1.5438 (at 589 nm, along c)."], "structure": {"cell": {"a": 6.349, "c": 11.672}, "sites": [["Cs", "2a", 0, 0, 0], ["Cs", "2b", "1/3", "2/3", 0.2395], ["S", "2b", "1/3", "2/3", 0.7207], ["S", "2b", "1/3", "2/3", 0.9053], ["O", "6c", 0.2044, 0.7956, 0.6909], ["O", "6c", 0.4619, 0.5381, 0.9376]], "relaxed_in": "r²SCAN", "starting_structure": "a measured one from the Crystallography Open Database"}, "ground_state": {"method": "r²SCAN", "program": "dft", "energy_above_hull_meV_per_atom": 18, "magnetic_order": "none"}, "notes_on_the_results": {"notes": ["Every transition is moved up by 0.84 eV, which makes the least direct gap 6.95 eV, as in HSE06. That is also its band gap.", "The transition across r²SCAN's least direct gap, at Γ, is forbidden or nearly so: its Kane energy 2|p|²/m is under 0.01 eV. The first transition at that point whose mean Kane energy is 1 eV or more lies 0.15 eV higher.", "Some polarisation reaches 1 per μm at 7.07 eV, and at 7.55 eV all of them do, a spread of 0.47 eV. By axis, it is first reached at 7.55 eV across c and 7.07 eV along c.", "Up to 14 eV, the mean ε₂, smoothed, has 6 peaks, of which the lowest in energy and the most prominent are 2.9 at 7.8 eV, 1.8 at 8.8 eV, 3.1 at 10.3 eV and 2.7 at 13.2 eV."]}, "run_times": {"this_property": ["HSE06 single point with band energies (20 atoms, 18 k-points, bands at 2 k-points): 22 s on 16 vCPUs (AMD EPYC).", "r²SCAN single point with independent-particle optics, 2 runs (20 atoms, 75 k-points): 27 s (1 k-point for the optics, 51 empty bands) and 9.1 min (84 empty bands) on 4 vCPUs (AMD EPYC).", "Together these used 44 vCPU-minutes."]}}